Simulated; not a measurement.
{"material": "amorphous Ho₀.₇Hf₀.₃O₁.₆₅ on 4H-SiC", "family": "amorphous insulators on GaN and silicon carbide", "design": {"channel": "4H-SiC", "host": "Ho", "guest": "Hf", "share": 0.3, "nitrogen": 0}, "what": "one cell of amorphous Ho₀.₇Hf₀.₃O₁.₆₅", "formula": "Hf11Ho26O61", "method": "Quenched from the melt with the learned potential PET-MAD, which also gave the vibrations, and relaxed with its cell in r²SCAN (our DFT code). The gap with vibrations is from one snapshot, so its difference from the gap at rest is noisy. A gap is at Γ. It passes over one filled level for every 20 anions, and up to as many empty ones that are spread over fewer than ten atoms. The optical permittivity is from r²SCAN in VASP.", "check_against_measurements": {"summary": "Barriers for holes were compared with 18 photoemission values from three groups, mostly of simple oxides on GaN. A change of insulator within one group's values was 0.63 eV off, against 1.03 eV for predicting no change, but among the metal oxides alone it was hardly better than predicting no change. Barriers for electrons failed the same check (1.6 eV off, no better than no change), and oxynitrides, the interface's own dipole and the other properties are unchecked.", "properties": {"barrier for holes": {"bar": "missed, with an error in a change of 0.63 eV, where 0.5 was allowed and predicting no change gives 1.03", "least_change_taken_as_resolved": "0.65 eV"}}, "failed": {"barrier for electrons": "an error in a change of 1.63 eV, against a bar of 0.50 and 1.60 for predicting no change"}}, "known_limit": "Against 12 measured cases on GaN and SiC, ten of this method's conduction edges were within about 0.8 eV, as often high as low. MgO's was about 3 eV too low, and that of an oxide of Al and Ti 1.5 eV too high. So a change in the barrier for electrons between insulators was no better than predicting none. Where our DFT code holds a lanthanide's 4f shell in the core, it uses pslibrary's PAW files with an added f projector. That projector was set by agreement with VASP, so a repeat in VASP isn't wholly independent.", "caveats": ["The learned potential treated Ho as Y. DFT has Ho with its 4f shell in the core, so the edges leave out any 4f levels.", "By our own rule, a cell is partly crystallised if its cations' strongest Bragg peak is over half a perfect crystal's. Glassy ones have 0.15 to 0.4 of it, and some lie between.", "The hybrid's gaps of these glasses can miss those of real films by about 2 eV either way. Silica's is 9.9 eV against a measured 8.9 (Afanas'ev and Stesmans, 2000), and MgO's barriers on GaN are 2.3 eV for holes and 0.1 for electrons, against a measured 1.2 and 2.8 (Supardan and colleagues, 2019)."], "quench_ps": 13.8, "partly_crystallised": false, "density_g_cm3": 8.593, "optical_permittivity_zz": 3.779, "gap_ev": {"r2scan": 4.142, "hse06": 5.174, "dielectric_dependent_pbe0": 6.043, "dielectric_dependent_pbe0_with_vibrations": 5.791}, "cations": {"Hf": {"anions_around": 5.909, "median_bond_angstrom": 2.09}, "Ho": {"anions_around": 6.423, "median_bond_angstrom": 2.273}}, "largest_force_left_ev_angstrom": 0.031, "structure_from_learned_potential": {"lattice_angstrom": [[11.27, 0.0, 0.0], [0.0, 11.27, 0.0], [0.0, 0.0, 11.27]], "sites_fractional": [["O", 0.8803, 0.9201, 0.2428], ["Hf", 0.0361, 0.651, 0.4837], ["Ho", 0.1575, 0.4753, 0.1051], ["Ho", 0.301, 0.8455, 0.6631], ["O", 0.7212, 0.4605, 0.0146], ["O", 0.7926, 0.7519, 0.0853], ["Ho", 0.7694, 0.6308, 0.6546], ["Hf", 0.0942, 0.2145, 0.0054], ["Hf", 0.1471, 0.9491, 0.9642], ["Ho", 0.3966, 0.9875, 0.1355], ["O", 0.6642, 0.547, 0.5172], ["O", 0.4116, 0.773, 0.517], ["Ho", 0.3237, 0.428, 0.3527], ["Ho", 0.0458, 0.3357, 0.43], ["O", 0.8571, 0.2894, 0.4174], ["O", 0.9038, 0.7322, 0.8066], ["O", 0.2232, 0.9696, 0.3501], ["O", 0.2217, 0.3365, 0.99], ["Ho", 0.4875, 0.9114, 0.4136], ["O", 0.3314, 0.6211, 0.7142], ["Ho", 0.5369, 0.4676, 0.1232], ["Hf", 0.0972, 0.9432, 0.4655], ["O", 0.6294, 0.5828, 0.2463], ["O", 0.2077, 0.1063, 0.1206], ["O", 0.6785, 0.105, 0.3932], ["Ho", 0.9953, 0.7277, 0.1789], ["O", 0.168, 0.6556, 0.1974], ["O", 0.5063, 0.0937, 0.8551], ["O", 0.1551, 0.5135, 0.465], ["Ho", 0.8606, 0.1077, 0.3214], ["O", 0.762, 0.1321, 0.1341], ["O", 0.4814, 0.3528, 0.2808], ["Ho", 0.7554, 0.493, 0.3631], ["O", 0.9275, 0.5106, 0.5411], ["O", 0.4967, 0.6638, 0.0382], ["O", 0.7487, 0.0497, 0.6713], ["Ho", 0.6433, 0.3886, 0.8034], ["O", 0.9085, 0.9682, 0.4766], ["O", 0.0243, 0.256, 0.8405], ["O", 0.0024, 0.5837, 0.0245], ["Ho", 0.8577, 0.1374, 0.8171], ["Ho", 0.2424, 0.4522, 0.6519], ["O", 0.5729, 0.5802, 0.7607], ["O", 0.8059, 0.5035, 0.7933], ["O", 0.4288, 0.814, 0.2334], ["Hf", 0.3264, 0.6989, 0.1269], ["O", 0.9971, 0.0409, 0.7215], ["O", 0.6627, 0.8295, 0.3625], ["Hf", 0.2256, 0.1427, 0.3034], ["O", 0.4848, 0.1729, 0.0782], ["O", 0.0968, 0.5338, 0.7475], ["Ho", 0.8734, 0.8897, 0.6806], ["O", 0.2718, 0.6304, 0.9628], ["O", 0.2734, 0.8654, 0.0549], ["O", 0.6932, 0.8069, 0.6685], ["O", 0.0226, 0.8362, 0.0201], ["O", 0.5873, 0.9499, 0.0933], ["O", 0.8073, 0.2859, 0.7081], ["Ho", 0.0958, 0.6815, 0.8643], ["O", 0.3923, 0.4543, 0.5311], ["O", 0.1747, 0.8556, 0.8211], ["O", 0.9895, 0.0642, 0.9876], ["O", 0.3491, 0.5238, 0.1773], ["O", 0.1635, 0.3411, 0.2594], ["Ho", 0.586, 0.9479, 0.7358], ["Ho", 0.7228, 0.2033, 0.5595], ["Ho", 0.4896, 0.6078, 0.5767], ["Ho", 0.8499, 0.9377, 0.0521], ["O", 0.4668, 0.0059, 0.5896], ["Hf", 0.8367, 0.8222, 0.3893], ["Ho", 0.6173, 0.7597, 0.1761], ["O", 0.4179, 0.079, 0.3058], ["Hf", 0.6207, 0.0912, 0.9877], ["O", 0.7198, 0.2383, 0.931], ["Hf", 0.4356, 0.6479, 0.8601], ["O", 0.206, 0.0291, 0.599], ["Hf", 0.7977, 0.3129, 0.0779], ["O", 0.9746, 0.32, 0.0897], ["O", 0.7112, 0.3475, 0.2237], ["Ho", 0.3768, 0.2455, 0.9118], ["O", 0.4473, 0.813, 0.8033], ["O", 0.2071, 0.1069, 0.8821], ["O", 0.2994, 0.2637, 0.7235], ["O", 0.4839, 0.4038, 0.9231], ["O", 0.7422, 0.9871, 0.8968], ["O", 0.8854, 0.6436, 0.3312], ["Ho", 0.8254, 0.6161, 0.9523], ["O", 0.0383, 0.7963, 0.3661], ["O", 0.283, 0.247, 0.4368], ["O", 0.1291, 0.7894, 0.5699], ["Ho", 0.9561, 0.4076, 0.7156], ["Ho", 0.5749, 0.1955, 0.2579], ["Hf", 0.1369, 0.1512, 0.7151], ["O", 0.5679, 0.2793, 0.641], ["O", 0.0591, 0.1324, 0.3742], ["O", 0.8887, 0.7452, 0.547], ["O", 0.0898, 0.296, 0.6126], ["Ho", 0.4078, 0.1946, 0.5796]]}, "structure_after_r2scan": {"lattice_angstrom": [[11.115, 0.167, -0.218], [0.167, 11.026, 0.209], [-0.218, 0.209, 11.408]], "sites_fractional": [["O", 0.8825, 0.9153, 0.2476], ["Hf", 0.0474, 0.6417, 0.5131], ["Ho", 0.1591, 0.4751, 0.1104], ["Ho", 0.3065, 0.8418, 0.6692], ["O", 0.7155, 0.4682, 0.0113], ["O", 0.7844, 0.7568, 0.0795], ["Ho", 0.7643, 0.6361, 0.6615], ["Hf", 0.096, 0.2146, 0.0087], ["Hf", 0.1237, 0.9413, 0.9369], ["Ho", 0.3845, 0.9964, 0.1202], ["O", 0.6665, 0.5486, 0.5221], ["O", 0.3991, 0.7675, 0.5174], ["Ho", 0.3308, 0.4269, 0.3567], ["Ho", 0.0464, 0.3362, 0.4291], ["O", 0.8576, 0.283, 0.4207], ["O", 0.9063, 0.731, 0.8036], ["O", 0.2465, 0.964, 0.3723], ["O", 0.2145, 0.3473, 0.983], ["Ho", 0.4647, 0.9079, 0.4077], ["O", 0.3325, 0.6112, 0.7162], ["Ho", 0.5411, 0.4688, 0.1351], ["Hf", 0.1024, 0.9349, 0.4635], ["O", 0.6174, 0.5839, 0.2556], ["O", 0.2101, 0.1221, 0.1338], ["O", 0.6847, 0.1042, 0.3954], ["Ho", 0.9898, 0.7282, 0.1854], ["O", 0.1683, 0.6588, 0.1901], ["O", 0.4978, 0.1055, 0.849], ["O", 0.1638, 0.5069, 0.4653], ["Ho", 0.8632, 0.1067, 0.327], ["O", 0.7598, 0.1333, 0.1368], ["O", 0.4929, 0.3498, 0.2961], ["Ho", 0.7556, 0.4916, 0.3708], ["O", 0.9304, 0.4929, 0.5154], ["O", 0.496, 0.6628, 0.0401], ["O", 0.7618, 0.0505, 0.6742], ["Ho", 0.6517, 0.3903, 0.7972], ["O", 0.9136, 0.9648, 0.4786], ["O", 0.0263, 0.2592, 0.8342], ["O", 0.0029, 0.5836, 0.0201], ["Ho", 0.858, 0.1364, 0.8213], ["Ho", 0.2466, 0.4487, 0.6444], ["O", 0.5861, 0.5849, 0.7559], ["O", 0.8191, 0.5001, 0.7974], ["O", 0.4213, 0.8191, 0.2226], ["Hf", 0.3221, 0.7026, 0.1165], ["O", 0.0113, 0.0221, 0.7637], ["O", 0.6516, 0.834, 0.3594], ["Hf", 0.2343, 0.1435, 0.3109], ["O", 0.4869, 0.1992, 0.0692], ["O", 0.0838, 0.5603, 0.6917], ["Ho", 0.8863, 0.8893, 0.6725], ["O", 0.2702, 0.6239, 0.9586], ["O", 0.2614, 0.8727, 0.0419], ["O", 0.7009, 0.8163, 0.6668], ["O", 0.0106, 0.8393, 0.0235], ["O", 0.5787, 0.9595, 0.0907], ["O", 0.8079, 0.2884, 0.702], ["Ho", 0.0956, 0.664, 0.8528], ["O", 0.397, 0.4485, 0.5371], ["O", 0.1735, 0.8334, 0.8161], ["O", 0.9795, 0.075, 0.9917], ["O", 0.3504, 0.5191, 0.1772], ["O", 0.1685, 0.3435, 0.2672], ["Ho", 0.5898, 0.9459, 0.7419], ["Ho", 0.7227, 0.2031, 0.5569], ["Ho", 0.4893, 0.6041, 0.5804], ["Ho", 0.8438, 0.9447, 0.0599], ["O", 0.4676, 0.9996, 0.5901], ["Hf", 0.8281, 0.8156, 0.3899], ["Ho", 0.6142, 0.7628, 0.1768], ["O", 0.4189, 0.0796, 0.2891], ["Hf", 0.6142, 0.1005, 0.9828], ["O", 0.7229, 0.2438, 0.9285], ["Hf", 0.44, 0.626, 0.8648], ["O", 0.2016, 0.027, 0.6102], ["Hf", 0.7984, 0.3161, 0.0784], ["O", 0.9774, 0.3223, 0.092], ["O", 0.7136, 0.3511, 0.2206], ["Ho", 0.3737, 0.2653, 0.9113], ["O", 0.4576, 0.8038, 0.8008], ["O", 0.2127, 0.1047, 0.8957], ["O", 0.2964, 0.2625, 0.7279], ["O", 0.4733, 0.4311, 0.9003], ["O", 0.7343, 0.9926, 0.8993], ["O", 0.8575, 0.6537, 0.3141], ["Ho", 0.8249, 0.6231, 0.9507], ["O", 0.0451, 0.7795, 0.3774], ["O", 0.2954, 0.2434, 0.4436], ["O", 0.1264, 0.7949, 0.5854], ["Ho", 0.9553, 0.4036, 0.7021], ["Ho", 0.5786, 0.1893, 0.2536], ["Hf", 0.141, 0.1487, 0.7234], ["O", 0.5718, 0.2768, 0.6464], ["O", 0.0646, 0.1253, 0.3742], ["O", 0.8858, 0.7332, 0.5469], ["O", 0.0898, 0.2897, 0.6097], ["Ho", 0.4116, 0.1902, 0.5955]]}, "run_times": ["r²SCAN and HSE06 on the channel's crystal in our DFT code (8 atoms): 8 s on 16 vCPUs (Intel Xeon).", "melt, quench and vibrations of the glass with PET-MAD, 6 runs (98 atoms): 1,692 to 2,451 s each on 4 vCPUs (AMD EPYC).", "r²SCAN relaxation of the glass in our DFT code, 6 runs (98 atoms): 206 to 515 s each on 16 vCPUs (Intel Xeon).", "levels of the glass in our DFT code, once with HSE06 and twice with dielectric-dependent PBE0, 6 runs (98 atoms): 301 to 1,038 s each on 16 vCPUs (AMD EPYC, Intel Xeon).", "melt and quench of the insulator on the channel with PET-MAD, 10 runs (270 atoms): 1,234 to 2,832 s each on 16 vCPUs (AMD EPYC).", "r²SCAN relaxation of the stack in our DFT code, 10 runs (366 atoms): 221 to 665 s each on 16 vCPUs (AMD EPYC, Intel Xeon)."]}